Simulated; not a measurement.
{"formula": "MnPaP2N6", "space_group": "C2/c", "property": "relaxed structure and formation energy", "method": {"name": "r²SCAN", "program": "dft", "known_error": "On compounds of Pa to Cm in our tests, with or without rVV10, it missed over 50 measured formation enthalpies by 0.07 to 0.08 eV per atom and 147 volumes by 2.2% on average. Its competing phases and elements may have used any of our builds. Put on one zero, their energies agreed within 0.13 meV per atom in nine of ten, but about one magnetic run in fifty ended in another state."}, "notes": ["A learned potential took the relaxation's first steps, and DFT finished it. No distortion of lower symmetry was looked for, except any that an order of spins or orbitals brings, so the crystal may be unstable against one.", "The values with spin–orbit coupling rest on a further run, with no atom moved and the spins started along c. All the others leave it out. With Pa to Cm we haven't tested the coupling's effect on the formation energy against measurement, and it can differ much between functionals and between programs.", "The hull is built from a list of measured and predicted phases of these elements, in the same method. Most of those were relaxed by a learned potential and then loosely by DFT, which in a few left the potential's cell as it was.", "In our tests the cohesive energies of 22 transition metals missed by 0.4 eV per atom on average, and a compound carries its elements' errors in proportion.", "In our tests the cohesive energies of Th to Cm missed by up to 1 eV per atom.", "A label such as N1 counts that element's sites, in the structure's order.", "Our list of phases has no other structure of this formula, so none was compared.", "Few compounds of Pa have been made, so a missing competing phase is likelier than usual.", "Protactinium has no stable isotope, so this crystal is radioactive.", "r²SCAN can choose the wrong magnetic order, or give one to a crystal that really has none."], "caution": "Some of these results are doubtful; see the notes after them.", "values": {"formation_energy_eV_per_atom": -0.964, "energy_above_hull_meV_per_atom": 0, "cohesive_energy_eV_per_atom": 5.47, "band_gap_eV": 0.84, "gap_is_direct": false, "least_direct_gap_eV": 0.99, "density_g_per_cm3": 6.56, "volume_Å3_per_atom": 10.93, "magnetic_order": "antiferromagnetic", "kind_of_order_is_decided_in_this_method": true, "net_moment_μB_per_formula_unit": 0.0, "formation_energy_with_spin_orbit_eV_per_atom": -0.97, "band_gap_with_spin_orbit_eV": 0.83, "dimensions_of_bonding": 3, "is_polar": false, "nearest_neighbours_Å": {"P–N": 1.61, "Mn–N": 1.96, "Pa–N": 2.17}, "neighbours": {"Mn": "6 N (2 at 1.96, 2 at 2.12 and 2 at 2.21 Å) [MnN₆ octahedron, uneven bonds, angles 81 to 96°]", "Pa": "8 N at 2.17 to 2.64 Å [2 more N at 3.56 Å]", "P": "4 N at 1.61 to 1.69 Å", "N1": "1 P at 1.62 Å, 2 Mn at 1.96 and 2.21 Å and 1 Pa at 2.37 Å", "N2": "1 P at 1.61 Å, 1 Mn at 2.12 Å and 1 Pa at 2.17 Å", "N3": "2 P at 1.65 and 1.69 Å (133° apart) and 2 Pa at 2.60 and 2.64 Å"}, "shortest_distances_of_other_pairs_Å": {"Mn–Mn": 3.07, "Mn–Pa": 3.22}, "lowest_mixture_of_other_formulas": [{"formula": "Pa2PN5", "space_group": "C2/c", "share_of_atoms": 0.4, "formation_energy_eV_per_atom": -1.496, "structure_is_from": "Alexandria"}, {"formula": "Mn2PN3", "space_group": "Cmc2_1", "share_of_atoms": 0.3, "formation_energy_eV_per_atom": -0.678, "structure_is_from": "our own calculations"}, {"formula": "P3N5", "space_group": "C2/c", "share_of_atoms": 0.267, "formation_energy_eV_per_atom": -0.421, "structure_is_from": "the Materials Project"}, {"formula": "N2", "space_group": "Pa-3", "share_of_atoms": 0.033, "formation_energy_eV_per_atom": -0.016, "structure_is_from": "the Materials Project"}], "energy_above_that_mixture_meV_per_atom": -49}, "structure": {"cell": {"a": 9.848, "b": 8.957, "c": 5.188, "beta": 107.22}, "sites": [["Mn", "4e", 0, 0.092, 0.25], ["Pa", "4e", 0, 0.6947, 0.25], ["P", "8f", 0.2133, 0.4095, 0.2796], ["N", "8f", 0.1147, 0.0956, 0.6297], ["N", "8f", 0.132, 0.258, 0.1562], ["N", "8f", 0.1498, 0.47, 0.5225]], "relaxed_in": "r²SCAN", "before_relaxation": {"source": "a calculated one from the Alexandria database", "space_group": "C2/c", "cell": {"a": 9.81, "b": 8.689, "c": 5.183, "beta": 105.49}, "sites": [["Mn", "4e", 0, 0.0875, 0.25], ["Pa", "4e", 0, 0.7014, 0.25], ["P", "8f", 0.2107, 0.4076, 0.2774], ["N", "8f", 0.116, 0.0879, 0.6392], ["N", "8f", 0.1309, 0.2483, 0.1656], ["N", "8f", 0.1463, 0.4724, 0.5204]]}}, "notes_on_the_results": {"notes": ["Through its 6 N, Mn shares edges with 2 Mn and 3 Pa, and corners with 6 P. Through its 8 N, Pa shares edges with 3 Mn, 2 Pa and 4 P, and corners with 4 P. Through its 4 N, P shares edges with 2 Pa, and corners with 3 Mn, 2 Pa and 2 P (P–N–P 133°).", "The formation energy is relative to antiferromagnetic δ-Mn (lower in r²SCAN than its usual form), tetragonal Pa, black P (measured enthalpies usually start from red P or else from white P, which lies higher) and N₂ molecules.", "The relaxed crystal is itself among the listed phases, one from Alexandria.", "The band gap is indirect, from the zone-boundary point k = (1, 0, −0.5) to Γ. The least direct gap lies at a point near k = (0.87, 0, −0.35). Here k is in the reciprocal axes of the conventional cell.", "Without a U, the gap in r²SCAN of a compound with moments on an open d shell can be several times too narrow."]}, "run_times": {"relaxation_and_ground_state": ["The learned potential PET-OMat, first guess at the structure, which DFT may not use (20 atoms): 11 s on 4 vCPUs (AMD EPYC).", "r²SCAN single point, 3 runs (20 atoms, spin-polarised): from 10 s (60 k-points, light settings) to 15 s (45 k-points) on 4 vCPUs (AMD EPYC), summing to 39 s.", "r²SCAN single point, 13 runs (spin-polarised): from 9 s (20 atoms, 64 k-points, light settings) to 35 s (40 atoms, 32 k-points, light settings) on 16 vCPUs, summing to 3.9 min.", "r²SCAN relaxation, 2 runs (20 atoms, spin-polarised): 22 s (90 k-points, 6 steps) and 26 s (175 k-points, 9 steps) on 16 vCPUs (AMD EPYC).", "r²SCAN single point with band energies, 4 runs (20 atoms, spin-polarised): from 14 s (60 k-points, bands at 13 k-points) to 47 s (168 k-points, bands at 191 k-points) on 16 vCPUs, summing to 1.8 min.", "r²SCAN+SOC single point with band energies (20 atoms, 60 k-points, bands at 13 k-points): 34 s on 16 vCPUs (AMD EPYC).", "Together these used 1.9 vCPU-hours."]}}